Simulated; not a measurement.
{"formula": "La2Pd3Al5", "space_group": "Ibam", "property": "surface energy and work function", "of": {"face": "(0 2 1)", "termination": "2 Al, with LaPd at 0.15 Å beneath it as cut"}, "method": {"name": "r²SCAN on a slab", "program": "dft"}, "notes": ["The slab is bare and stoichiometric. A learned potential (PET-OMat) chose its cut and starting positions, from which r²SCAN relaxed it."], "caution": "Some of these results are doubtful; see the notes after them.", "structure": {"cell": {"a": 10.611, "b": 12.785, "c": 5.853}, "sites": [["La", "8j", 0.224, 0.3617, 0], ["Pd", "4a", 0, 0, 0.25], ["Pd", "8j", 0.1038, 0.6385, 0], ["Al", "4b", 0.5, 0, 0.25], ["Al", "8g", 0, 0.2168, 0.25], ["Al", "8j", 0.1571, 0.0965, 0]], "relaxed_in": "r²SCAN", "starting_structure": "a calculated one from the Alexandria database", "slab": {"atoms": 100, "thickness_A": 10.8, "surface_cell": {"a": 10.61, "b": 17.33, "gamma": 90.0}}}, "values": {"surface_energy_J_per_m2": null, "work_function_eV": null}, "ground_state": {"method": "r²SCAN", "program": "dft", "energy_above_hull_meV_per_atom": 21, "magnetic_order": "none"}, "notes_on_the_results": {"notes": ["More than 3.5 Å below the face, neighbouring atoms move 0.7 Å against each other as the slab relaxes, so it may no longer be a piece of this crystal. So its figures are unreliable, and none is given as a value.", "The cut breaks 15.2 La–Al (3.23 to 3.46 Å), 8.7 Pd–Al (2.54 to 2.77 Å), 6.5 La–Pd (3.19 to 3.39 Å), 5.4 Al–Al (2.70 to 2.93 Å) and 1.1 Pd–Pd (2.93 Å) bonds per nm², for the two new faces together."], "on_the_method": {"known_error": "None applies, since it gives no value."}}, "run_times": {"this_property": ["The learned potential PET-OMat, first guess at the structure, which DFT may not use (20 atoms): 11 s on 4 vCPUs (AMD EPYC).", "The learned potential PET-OMat, screening and relaxations of candidate slabs, 3 runs (at most 112 atoms): from 78 s (1 face) to 2.7 min (13 faces) on 16 vCPUs, summing to 5.7 min.", "r²SCAN relaxation in a fixed cell, 4 runs (cell with vacuum): from 28 s (40 atoms, 28 k-points, 5 steps) to 12 min (80 atoms, 20 k-points, 7 steps) on 16 vCPUs, summing to 23 min.", "r²SCAN single point, 8 runs: from 74 s (40 atoms, 60 k-points, cell with vacuum) to 6.7 min (80 atoms, 35 k-points, cell with vacuum) on 16 vCPUs (Intel Xeon), summing to 27 min.", "Together these used 15 vCPU-hours.", "These runs were for 4 cuts of its faces together."]}}